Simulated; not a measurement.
{"formula": "SrScMg4", "space_group": "F-43m", "property": "electric field gradients and quadrupole couplings", "method": {"name": "r²SCAN", "program": "dft", "known_error": "In our tests on 74 crystals, 83 quadrupole couplings of various elements lay typically 10% from the measured ones, and within 25% four times in five, though small ones can be far off."}, "notes": ["The gradients are for atoms at rest. Vzz is the tensor's principal value of largest size. A coupling is the size of eQVzz/h, for the isotope's tabulated quadrupole moment Q (Stone, IAEA, INDC(NDS)-0833, 2021)."], "structure": {"cell": {"a": 8.648}, "sites": [["Sr", "4a", 0, 0, 0], ["Sc", "4c", 0.25, 0.25, 0.25], ["Mg", "16e", 0.6238, 0.6238, 0.6238]], "relaxed_in": "r²SCAN", "starting_structure": "a calculated one from the Alexandria database"}, "values": {"sites": {"Sr": {"Vzz_1e21_V_per_m2": 0.0}, "Sc": {"Vzz_1e21_V_per_m2": 0.0}, "Mg": {"Vzz_1e21_V_per_m2": 0.17, "asymmetry": 0.0, "Vzz_axis": "along ⟨111⟩", "isotope": "25Mg", "quadrupole_coupling_size_MHz": 0.802, "highest_NQR_line_MHz": 0.241}}}, "ground_state": {"method": "r²SCAN", "program": "dft", "energy_above_hull_meV_per_atom": 75, "magnetic_order": "none"}, "notes_on_the_results": {"notes": ["Among the atoms of Mg, Vzz lies along 4 different directions."]}, "run_times": {"this_property": ["r²SCAN single point with electric field gradients, 2 runs (6 atoms): 20 s (11×11×11 k-mesh) and 31 s (14×14×14 k-mesh) on 4 vCPUs (Intel Xeon)."]}}